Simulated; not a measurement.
{"formula": "NaCeTeS", "space_group": "R3m", "property": "effective masses", "method": {"name": "r²SCAN+rVV10 without spin–orbit coupling or phonons, as the bare bands' conductivity masses, averaged over each edge's carriers at 300 K", "program": "The DFT code and BoltzTraP2 26.3.1"}, "notes": ["A carrier's mass is the harmonic mean over directions.", "The distance to the next band is the least at one k-point, among the states within 0.1 eV of the edge.", "The masses are averaged over magnetic domains.", "Spin–orbit coupling on its heavy atoms can change the masses markedly.", "The moments are held in their order, which a real crystal may have lost at 300 K. Another order, even of nearly the same energy, can halve or double a heavy mass.", "Values are capped at 50 mₑ. A heavier mass is only rough, and the interpolation's noise can make it far too light.", "The remaining notes are on the crystal's structure and ground state.", "r²SCAN leaves the 4f electron of trivalent Ce at the Fermi level, which can make an insulator a metal. A partly filled 4f shell has several states in r²SCAN, and a calculation can end in one that is up to 0.1 eV per atom above the lowest.", "r²SCAN+rVV10 can choose the wrong magnetic order, or give one to a crystal that really has none."], "caution": "Some of these results are doubtful; see the notes after them.", "structure": {"cell": {"a": 4.353, "c": 20.991}, "sites": [["Na", "3a", 0, 0, 0], ["Ce", "3a", 0, 0, 0.4835], ["Te", "3a", 0, 0, 0.2427], ["S", "3a", 0, 0, 0.75]], "relaxed_in": "r²SCAN+rVV10", "starting_structure": "a calculated one from the Open Quantum Materials Database"}, "values": {"electron_mass_mₑ": 19, "electron_masses_by_direction_mₑ": {"in the ab plane": 16, "along c": 33}, "electron_density_of_states_mass_mₑ": 22, "effective_density_of_conduction_states_at_300_K_per_cm3": 2.6e+21, "distance_to_the_next_conduction_band_of_its_spin_eV": 0.01, "hole_mass_mₑ": "over 50", "hole_masses_by_direction_mₑ": {"in the ab plane": "over 50", "along c": "over 50"}, "hole_density_of_states_mass_mₑ": 28, "effective_density_of_valence_states_at_300_K_per_cm3": 3.7e+21, "distance_to_the_next_valence_band_of_its_spin_eV": 0.93}, "ground_state": {"method": "r²SCAN+rVV10", "program": "dft", "energy_above_hull_meV_per_atom": 29, "magnetic_order": "antiferromagnetic", "kind_of_order_is_decided_in_this_method": false}, "notes_on_the_results": {"notes": ["Holes: 57 mₑ in the ab plane and 950 along c, with a harmonic mean of 84. Their density-of-states mass, with all bands and valleys, is 27.9 mₑ. At the edge's own wavevector, the next band of its spin lies 1.85 eV lower. Among the states within 0.1 eV of the edge, that vertical distance falls to about 0.93 eV.", "HSE06 puts a band edge in another valley, so the masses may differ from these.", "The gap of these bands, 0.95 eV, is well under HSE06's, 2.25, so their edges may be other states than the real ones, or have other shapes.", "The conduction band may be cerium's 4f, which r²SCAN misplaces.", "The magnetic cell is twice as large as the crystal's primitive cell. That folds the bands, so the next band can be the same one, brought from another wavevector.", "The remaining notes are on the crystal's structure and ground state.", "The magnetic order is undecided, since the lowest states are too close to rank with confidence.", "The gap depends on the order: in r²SCAN+rVV10 and on the same k-points, another state, with a net moment of 1.0 μB per formula unit, has a gap that is 0.09 eV narrower.", "Beside the open 4f shell of trivalent Ce, the gap in r²SCAN+rVV10 usually opens at the 4f levels, and one of this size was typically a third of HSE06's in our tests."], "on_the_method": {"known_error": "We have no test on magnets or on bands as narrow as its electrons' and holes', whose masses depend strongly on the functional, and whose real carriers often hop as small polarons."}}, "run_times": {"this_property": ["r²SCAN+rVV10 single point with band energies, 6 runs (8 atoms, 196 k-points, spin-polarised): from 33 s (bands at 2 k-points) to 3.1 min (bands at 320 k-points) on 16 vCPUs, summing to 8.1 min.", "BoltzTraP2, band interpolation and Boltzmann transport (8 atoms, 12 bands, 563 irreducible k-points): 10 s on 4 vCPUs (Intel Xeon).", "Together these used 2.2 vCPU-hours."]}}